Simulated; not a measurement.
{"formula": "CaRuPdSi2", "space_group": "I-4m2", "property": "optical response and colour of a metal", "method": {"name": "r²SCAN", "program": "dft", "known_error": "In our tests on 21 metals, its reflectance near 633 nm missed the measured one by 4 percentage points in the median, but by 19 to 28 in copper, TiN and AuAl₂, and in an earlier test by 38 in VN."}, "notes": ["The spectrum is that of independent particles, without local fields or spin–orbit coupling. The free electrons' damping isn't calculated, but taken as 0.1 eV. The transitions between bands are smeared by 0.1 eV, and their lifetimes, which would smooth peaks and dips, are left out.", "A reflectance is a flat surface's at normal incidence, and the colour is that of its mirror reflection in daylight. They and ε are means over polarisations. The film is free-standing and has that mean ε, and the sunlight is AM1.5G. The sphere is far smaller than the wavelength, and a value for a range is a mean over photon energy.", "The lowest plasmon is taken as the first energy at which ε₁ rises through zero with an ε₂ under 2, or under 5 if that zero is sharp. The strongest peak of energy loss can lie far higher. Over 8 eV ε₁ often grazes zero, so the plasmon can be many eV wide, and another zero could have counted. Its energy hasn't been tested against measurement."], "structure": {"cell": {"a": 4.091, "c": 10.09}, "sites": [["Ca", "2a", 0, 0, 0], ["Ru", "2c", 0, 0.5, 0.25], ["Pd", "2d", 0, 0.5, 0.75], ["Si", "4e", 0, 0, 0.3751]], "relaxed_in": "r²SCAN", "starting_structure": "a calculated one from the Open Quantum Materials Database"}, "values": {"unscreened_plasma_energy_of_free_electrons_eV": 4.36, "least_unscreened_plasma_energy_over_polarisations_eV": 4.07, "polarisation_of_plasmon_and_onset": "along c", "lowest_plasmon_eV": 14.6, "interband_onset_eV": null, "reflectance_percent": {"450 nm": 44, "550 nm": 46, "633 nm": 55, "650 nm": 55}, "permittivity_at_633_nm": {"ε1": -3.3, "ε2": 17}, "interband_ε2": {"0.5 eV": 24, "0.75 eV": 38, "1 eV": 22, "1.25 eV": 20, "1.5 eV": 24, "2 eV": 16, "3 eV": 9.2, "5 eV": 4.8}, "plasmonic_quality_−ε1/ε2_at_633_nm": 0.2, "colour_CIELAB": {"L*": 75, "a*": 6, "b*": 4, "C*": 7}, "sunlight_absorbed_by_an_opaque_piece_percent": 45, "daylight_through_a_10_nm_film_percent": 32, "width_of_hyperbolic_range_eV": 0.0, "absorption_of_a_small_sphere_in_water_um2_per_um3": {"400 to 700 nm": 20, "700 to 1350 nm": 6.2}, "mean_interband_ε2_from_800_to_2500_nm": 26}, "ground_state": {"method": "r²SCAN", "program": "dft", "energy_above_hull_meV_per_atom": 0, "magnetic_order": "none"}, "notes_on_the_results": {"notes": ["The free electrons' plasma energy is 4.36 eV (4.1 across c and 4.9 along c). The plasmon is given for light polarised along c, where the crystal conducts best. That polarisation's ε₁ first rises through zero at 2.26 eV, but with an ε₂ of 6.8 that is too damped to count as a plasmon. The lowest zero that is sharp, or has little loss, is the plasmon at 14.60 eV.", "Up to 8 eV, the mean ε₂ of the transitions between bands has local peaks of 38 at 0.8 eV, 24 at 1.5 eV and 6.6 at 6.0 eV. For light polarised along c, the ε₂ of the transitions between bands is already over 1 at 0.3 eV, the lowest energy that is looked at, so no onset is given. A clear window, in which it stays under 1 just above the plasmon, is looked for only where the plasmon lies under 5 eV.", "At 633 nm, depending on the polarisation, it reflects 57% across c and 50% along c, a contrast of 7 points.", "Between 0.5 and 5 eV, a small sphere of it in water absorbs with its most prominent peak at 4.44 eV, where its cross-section for each volume is 71 μm² per μm³ and ε is −1.4 + 5.7i for the polarisation that absorbs most. The sphere's plasmon needs ε₁ near −3.5 and a small ε₂.", "From 6.13 eV to 8 eV, the highest that is looked at, ε₁ is negative for one polarisation and positive for another, and that is the widest of several such stretches. But to count as hyperbolic it has to be larger in size than ε₂ in both, and no such range is 0.05 eV wide. Within that stretch it comes nearest at 7.53 eV, where ε is 0.71 + 5.9i across c and −0.77 + 6.4i along c."]}, "run_times": {"this_property": ["r²SCAN single point with independent-particle optics (5 atoms, 864 k-points, 41 empty bands): 5.0 min on 4 vCPUs (AMD EPYC)."]}}